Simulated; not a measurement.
{"formula": "C14H18Br2N2Pd", "space_group": "P-1", "property": "spin–orbit splittings at the band edges", "method": {"name": "r²SCAN with spin–orbit coupling", "program": "dft", "known_error": "In our tests on 11 semiconductors with no atom heavier than tellurium, r²SCAN's split-off energies were typically 5% under the measured ones (in Carrier and Wei, arXiv:cond-mat/0403409), while its gaps are usually too narrow, and its spin splittings have had only one test against measurement (Sakano et al., arXiv:1205.3005)."}, "notes": ["The bands, and so the gap, were made self-consistent with spin–orbit coupling, with no atom moved.", "The crystal has an inversion, which with time reversal keeps every level twofold, so no band's spins are split.", "Coordinates of k are in the reciprocal axes of the conventional cell.", "The remaining notes are on the crystal's structure and ground state.", "In a crystal of molecules, the gap in r²SCAN+rVV10 was typically 35 to 45% narrower than by G₀W₀ in our tests."], "structure": {"cell": {"a": 7.48, "b": 7.888, "c": 7.794, "alpha": 112.85, "beta": 114.56, "gamma": 94.99}, "sites": [["N", "2i", 0.1104, 0.267, 0.2547], ["H", "2i", 0.0446, 0.7054, 0.3774], ["H", "2i", 0.1275, 0.7098, 0.1075], ["H", "2i", 0.2047, 0.5167, 0.9723], ["H", "2i", 0.2372, 0.0331, 0.4449], ["H", "2i", 0.2845, 0.7501, 1.0015], ["H", "2i", 0.3479, 0.78, 0.7245], ["H", "2i", 0.3882, 0.071, 0.3314], ["H", "2i", 0.4882, 0.5145, 0.7632], ["H", "2i", 0.4908, 0.1942, 0.6127], ["Pd", "1a", 0, 0, 0], ["C", "2i", 0.0285, 0.408, 0.232], ["C", "2i", 0.114, 0.5949, 0.3993], ["C", "2i", 0.1577, 0.6443, 0.9744], ["C", "2i", 0.2709, 0.3031, 0.4426], ["C", "2i", 0.2808, 0.6353, 0.592], ["C", "2i", 0.3522, 0.1412, 0.4594], ["C", "2i", 0.358, 0.4873, 0.6142], ["Br", "2i", 0.2172, 0.1107, 0.8748]], "relaxed_in": "r²SCAN+rVV10", "starting_structure": "a measured one from the Crystallography Open Database"}, "values": {"r²SCAN_gap_without_the_coupling_eV": 2.47, "r²SCAN_gap_with_the_coupling_eV": 2.41, "valence_top_at": "zone-boundary point k = (0.5, 0.5, −0.5)", "conduction_bottom_at": "zone-boundary point k = (0, 0.5, 0)", "valence_spin_splitting_meV": 0, "valence_spin_splitting_coefficient_α_eV_Å": 0, "conduction_spin_splitting_meV": 0, "conduction_spin_splitting_coefficient_α_eV_Å": 0}, "ground_state": {"method": "r²SCAN+rVV10", "program": "dft", "energy_above_hull_meV_per_atom": 140, "magnetic_order": "none"}, "notes_on_the_results": {"notes": ["Without the coupling, neither edge is a threefold level that lies clear of the other bands, so no split-off energy is given."]}, "run_times": {"this_property": ["r²SCAN single point, 2 runs (37 atoms): 4 s (3×3×3 k-mesh) and 13 s (120 k-points) on 16 vCPUs (AMD EPYC).", "r²SCAN single point with band energies, 2 runs (37 atoms, 3×3×3 k-mesh): 8 s (bands at 29 k-points) and 12 s (bands at 126 k-points) on 16 vCPUs (AMD EPYC).", "r²SCAN+SOC single point with band energies (37 atoms, 3×3×3 k-mesh, with a search for the band edges over many further k-points): 14 s on 16 vCPUs (AMD EPYC).", "Together these used 14 vCPU-minutes."]}}